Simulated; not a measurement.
{"formula": "CaAtF", "space_group": "P4/nmm", "property": "band gap", "method": {"name": "HSE06, without phonons or spin–orbit coupling, but for the values that name the coupling", "program": "dft", "known_error": "We have no test against measurement on compounds of At, and in our tests on ten ionic halides to which it gave 4 to 6 eV, HSE06 was 1.1 to 2.6 eV narrower than the measured band gap."}, "notes": ["HSE06's band edges were sought on its k-mesh, at points where the ground state's bands lie at or near their edges, and where its own levels pointed to a narrower gap. So a place that symmetry doesn't fix is usually taken from those bands, and is only rough.", "The change that spin–orbit coupling makes to the gap is from HSE06 made self-consistent with it.", "Coordinates of k are in the reciprocal axes of the conventional cell.", "The remaining notes are on the crystal's structure and ground state.", "Nearly all the compounds of At from which the hull is built are copies of like elements' compounds, so a missing competing phase is likelier than usual.", "Spin–orbit coupling, left out unless a result names it, is strong in At. In our r²SCAN tests it raised four astatides' formation energies by 0.2 eV per At atom, lowered KAtF₄'s by as much, and narrowed the astatides' gaps by up to 0.9 eV."], "structure": {"origin_choice": 2, "cell": {"a": 4.047, "c": 9.273}, "sites": [["Ca", "2c", 0.25, 0.25, 0.1316], ["At", "2c", 0.25, 0.25, 0.6787], ["F", "2a", 0.75, 0.25, 0]], "relaxed_in": "r²SCAN+rVV10", "starting_structure": "a guess, made by putting other elements into another crystal's structure, with its cell estimated from like compounds, by learned potentials and a fit to DFT's volumes"}, "values": {"band_gap_eV": 3.96, "gap_type": "indirect", "valence_top_at": "near k = (0.4, 0, 0)", "conduction_bottom_at": "Γ", "least_direct_gap_eV": 4.14, "least_direct_gap_at": "Γ", "band_gap_with_spin_orbit_eV": 3.19, "gap_type_with_spin_orbit": "direct, or nearly so", "least_direct_gap_with_spin_orbit_eV": 3.19}, "ground_state": {"method": "r²SCAN+rVV10", "program": "dft", "energy_above_hull_meV_per_atom": 0, "band_gap_eV": 3.71, "band_gap_with_spin_orbit_eV": 3.0, "magnetic_order": "none"}, "run_times": {"this_property": ["HSE06 single point with band energies, 2 runs (6 atoms): 10 s (32 k-points, bands at 1 k-point) and 23 s (36 k-points, bands at 4 k-points) on 16 vCPUs (Intel Xeon).", "HSE06+SOC single point with band energies (6 atoms, 32 k-points, bands at 1 k-point): 81 s on 16 vCPUs (Intel Xeon).", "Together these used 30 vCPU-minutes."]}}